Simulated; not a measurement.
{"formula": "CaLuCuTe3", "space_group": "P2_1/m", "property": "relaxed structure and formation energy", "method": {"name": "r²SCAN+rVV10", "program": "dft"}, "notes": ["A learned potential took the relaxation's first steps, and DFT finished it. No distortion of lower symmetry was looked for, except any that an order of spins or orbitals brings, so the crystal may be unstable against one.", "The values with spin–orbit coupling rest on a further run, with no atom moved. All the others leave it out.", "The hull is built from a list of measured and predicted phases of these elements, in the same method. Most of those were relaxed by a learned potential and then loosely by DFT, which in a few left the potential's cell as it was.", "In our tests the cohesive energies of 22 transition metals missed by 0.4 eV per atom on average, and a compound carries its elements' errors in proportion.", "A label such as Te1 counts that element's sites, in the structure's order.", "Our list of phases has no other structure of this formula, so none was compared.", "r²SCAN+rVV10 puts Cu's and Ag's filled d levels too high, so such a compound's gap is typically 0.6 to 1.1 eV too narrow, and can close.", "With spin–orbit coupling a gap in r²SCAN+rVV10 is usually too narrow, so it needn't be nearer the real one than the gap without."], "caution": "Some of these results are doubtful; see the notes after them.", "values": {"formation_energy_eV_per_atom": -1.29, "energy_above_hull_meV_per_atom": 14, "cohesive_energy_eV_per_atom": 4.36, "band_gap_eV": 0.66, "gap_is_direct": false, "least_direct_gap_eV": 0.69, "density_g_per_cm3": 6.5, "volume_Å3_per_atom": 28.14, "magnetic_order": "none", "formation_energy_with_spin_orbit_eV_per_atom": -1.281, "band_gap_with_spin_orbit_eV": 0.56, "least_direct_gap_with_spin_orbit_eV": 0.59, "dimensions_of_bonding": 3, "is_polar": false, "nearest_neighbours_Å": {"Cu–Te": 2.66, "Lu–Te": 2.96, "Ca–Te": 3.17}, "neighbours": {"Ca": "6 Te (2 at 3.17, 2 at 3.18 and 2 at 3.20 Å) and 1 Cu at 3.38 Å [CaTe₆ trigonal prism]", "Lu": "6 Te (3 at 2.96, 2 at 3.00 and 1 at 3.07 Å) [LuTe₆ octahedron, angles 86 to 94°]", "Cu": "4 Te (1 at 2.66, 1 at 2.67 and 2 at 2.69 Å), 2 Cu at 2.72 Å and 1 Ca at 3.38 Å [CuTe₄ tetrahedron, angles 100 to 119°]", "Te1": "1 Cu at 2.67 Å, 2 Lu at 2.96 Å and 2 Ca at 3.17 Å", "Te2": "3 Lu (2 at 3.00 and 1 at 3.07 Å) and 2 Ca at 3.20 Å", "Te3": "3 Cu (1 at 2.66 and 2 at 2.69 Å), 1 Lu at 2.96 Å and 2 Ca at 3.18 Å"}, "shortest_distances_of_other_pairs_Å": {"Lu–Cu": 3.57}, "lowest_mixture_of_other_formulas": [{"formula": "Lu2Te3", "space_group": "Fddd", "share_of_atoms": 0.417, "formation_energy_eV_per_atom": -1.55, "structure_is_from": "the Materials Project"}, {"formula": "CaTe", "space_group": "Fm-3m", "share_of_atoms": 0.333, "formation_energy_eV_per_atom": -1.927, "structure_is_from": "the Materials Project"}, {"formula": "Cu7Te4", "space_group": "P-3m1", "share_of_atoms": 0.229, "formation_energy_eV_per_atom": -0.071, "structure_is_from": "OQMD"}, {"formula": "Cu", "share_of_atoms": 0.021}], "energy_above_that_mixture_meV_per_atom": 14}, "structure": {"cell": {"a": 8.414, "b": 4.185, "c": 9.838, "beta": 102.91}, "sites": [["Ca", "2e", 0.198, 0.25, 0.275], ["Lu", "2e", 0.6774, 0.25, 0.167], ["Cu", "2e", 0.0719, 0.25, 0.5781], ["Te", "2e", 0.0783, 0.25, 0.8505], ["Te", "2e", 0.5819, 0.25, 0.8473], ["Te", "2e", 0.751, 0.25, 0.4755]], "relaxed_in": "r²SCAN+rVV10", "before_relaxation": {"source": "a calculated one from the Open Quantum Materials Database", "space_group": "P2_1/m", "cell": {"a": 8.341, "b": 4.204, "c": 10.113, "beta": 103.3}, "sites": [["Ca", "2e", 0.214, 0.25, 0.2883], ["Lu", "2e", 0.6836, 0.25, 0.1669], ["Cu", "2e", 0.0734, 0.25, 0.5812], ["Te", "2e", 0.0658, 0.25, 0.8438], ["Te", "2e", 0.583, 0.25, 0.853], ["Te", "2e", 0.7439, 0.25, 0.4696]]}}, "notes_on_the_results": {"notes": ["With a gap as narrow as this crystal's, r²SCAN+rVV10 can put the wrong valley lowest, as it does in Ge.", "Through its 6 Te, Ca shares faces with 2 Ca, edges with 2 Lu and 3 Cu, and corners with 8 Lu and 2 Cu. Through its 6 Te, Lu shares edges with 2 Ca, 4 Lu and 2 Cu, and corners with 8 Ca and 1 Cu. Through its 4 Te, Cu shares edges with 3 Ca, 2 Lu and 2 Cu, and corners with 2 Ca, 1 Lu and 2 Cu (Cu–Te–Cu 102°).", "The formation energy is relative to fcc Ca, hcp Lu (ferromagnetic in r²SCAN+rVV10, unlike the real metal; the moments lower that metal by about 25 meV per Lu atom), fcc Cu and trigonal Te.", "No moments survive from a start with parallel spins.", "The band gap is indirect, from Γ to the zone-boundary point k = (0, 0, 0.5). The least direct gap lies at Γ. Here k is in the reciprocal axes of the conventional cell.", "Spin–orbit coupling changes the gap by at most a third, and on average narrows the direct gaps by under a third of the least one, so the bands are taken not to be inverted by it."], "on_the_method": {"known_error": "On compounds with a large volume per atom in our tests, it missed measured formation enthalpies by 0.06 eV per atom and volumes by 1.7% on average. Its competing phases and elements may have used any of our builds. Put on one zero, their energies agreed within 0.13 meV per atom in nine of ten, but about one magnetic run in fifty ended in another state."}}, "run_times": {"relaxation_and_ground_state": ["The learned potential PET-MAD, first guess at the structure, which DFT may not use (12 atoms): 20 s on 4 vCPUs (Intel Xeon).", "r²SCAN+rVV10 single point, 2 runs (12 atoms): 24 s (36 k-points) and 52 s (30 k-points, spin-polarised) on 4 vCPUs (Intel Xeon).", "r²SCAN+rVV10 single point, 2 runs (12 atoms): 20 s (144 k-points) and 20 s (120 k-points) on 16 vCPUs (Intel Xeon).", "r²SCAN+rVV10 relaxation (12 atoms, 60 k-points, 6 steps): 9 s on 16 vCPUs (AMD EPYC).", "r²SCAN+rVV10 single point with band energies, 2 runs (12 atoms, 72 k-points): 23 s (bands at 10 k-points) and 36 s (bands at 142 k-points) on 16 vCPUs (Intel Xeon).", "r²SCAN+rVV10+SOC single point with band energies, 2 runs (12 atoms, 36 k-points): 40 s (bands at 13 k-points) and 59 s (with a search for the band edges over many further k-points) on 16 vCPUs (Intel Xeon).", "Together these used 62 vCPU-minutes."]}}